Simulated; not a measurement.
{"formula": "C6H2K2N2O4", "space_group": "Pnma", "property": "relaxed structure and formation energy", "method": {"name": "r²SCAN+rVV10", "program": "dft", "known_error": "On molecular and organic crystals with hydrogen in our tests, none with a Hubbard U, it put 14 formation energies 0.1 eV per atom below their measured enthalpies, and made volumes 5% too small, on average. Its competing phases and elements may have used any of our builds. Put on one zero, their energies agreed within 0.13 meV per atom in nine of ten, but about one magnetic run in fifty ended in another state."}, "notes": ["The hull is built from a list of measured and predicted phases of these elements, in the same method. Most of those were relaxed by a learned potential and then loosely by DFT, which in a few left the potential's cell as it was.", "An organic compound can lie far above the hull and still keep, since its bonds change only over high barriers.", "The groups are judged by their atoms' distances, and leave out bonds to metals.", "A label such as C1 counts that element's sites, in the structure's order.", "The formation energy is relative to bcc K, graphite, O₂ molecules, N₂ molecules and H₂ molecules.", "Our list of phases has no other structure of this formula, so none was compared.", "The gap in r²SCAN+rVV10 is typically 20 to 30% too narrow, by our tests."], "values": {"formation_energy_eV_per_atom": -0.809, "energy_above_hull_meV_per_atom": 158, "cohesive_energy_eV_per_atom": 5.42, "band_gap_eV": 2.61, "gap_is_direct": true, "least_direct_gap_eV": 2.61, "density_g_per_cm3": 2.16, "volume_Å3_per_atom": 11.72, "magnetic_order": "none", "covalent_groups_of_non_metals_per_formula_unit": {"C6H2N2O4": 1}, "dimensions_of_bonding": 3, "is_polar": false, "nearest_neighbours_Å": {"C–H": 1.08, "C–O": 1.25, "C–N": 1.33, "K–O": 2.74}, "neighbours": {"K": "6 O at 2.74 to 2.88 Å and 2 N at 2.85 and 3.09 Å", "C1": "1 H at 1.08 Å and 2 C at 1.39 Å (C–C–C 118°)", "C2": "1 H at 1.09 Å and 2 N at 1.33 Å (N–C–N 127°)", "C3": "2 O at 1.25 and 1.26 Å (127° apart) and 1 C at 1.53 Å", "C4": "1 N at 1.34 Å and 2 C at 1.39 and 1.53 Å", "O1": "1 C at 1.26 Å and 4 K (3 at 2.77 and 1 at 2.88 Å)", "O2": "1 C at 1.25 Å and 2 K at 2.74 and 2.81 Å", "N": "2 C at 1.33 and 1.34 Å (117° apart) and 2 K at 2.85 and 3.09 Å", "H1 and H2": "1 C at 1.08 to 1.09 Å"}, "shortest_distances_of_other_pairs_Å": {"K–K": 3.29}, "lowest_mixture_of_other_formulas": [{"formula": "K2C3O3N3H", "space_group": "Cmcm", "share_of_atoms": 0.417, "formation_energy_eV_per_atom": -1.063}, {"formula": "C", "share_of_atoms": 0.219}, {"formula": "KHCO3", "space_group": "P-1", "share_of_atoms": 0.167, "formation_energy_eV_per_atom": -1.664, "structure_is_from": "the Materials Project"}, {"formula": "NH4CH2O2N", "space_group": "Ibam", "share_of_atoms": 0.115, "formation_energy_eV_per_atom": -0.731, "structure_is_from": "the Materials Project"}, {"formula": "K2CO3", "space_group": "P2_1/c", "share_of_atoms": 0.083, "formation_energy_eV_per_atom": -1.955, "structure_is_from": "the Materials Project"}], "energy_above_that_mixture_meV_per_atom": 158}, "measured": ["Measured at an unlisted temperature: a = 6.814 Å, b = 18.127 Å and c = 6.340 Å (Beobide et al., Dalton transactions, 2007; COD 7005173). The relaxed volume is 4.2% smaller. In the measured cell, the relaxed fractional coordinates put every atom but H within 0.09 Å of its measured place, and every H within 0.22 Å. A measured place of H is often rough, above all where it was found with X-rays, which hardly see H and put it too near the atom that it is bonded to.", "Measured: volume 12.24 Å³/atom (293 K, diffraction)."], "structure": {"cell": {"a": 6.587, "b": 18.138, "c": 6.279}, "sites": [["K", "8d", 0.0065, 0.0599, 0.2485], ["C", "4c", 0.2188, 0.25, 0.7754], ["C", "4c", 0.3076, 0.25, 0.1869], ["C", "8d", 0.2439, 0.1104, 0.77], ["C", "8d", 0.2531, 0.6845, 0.3855], ["O", "8d", 0.2441, 0.0534, 0.8847], ["O", "8d", 0.2458, 0.1133, 0.5711], ["N", "8d", 0.2103, 0.6844, 0.5939], ["H", "4c", 0.1819, 0.25, 0.6081], ["H", "4c", 0.3439, 0.25, 0.3556]], "relaxed_in": "r²SCAN+rVV10", "before_relaxation": {"source": "a measured one from the Crystallography Open Database", "space_group": "Pnma", "cell": {"a": 6.814, "b": 18.127, "c": 6.34}, "sites": [["K", "8d", 0.0073, 0.0596, 0.2492], ["C", "4c", 0.231, 0.25, 0.7722], ["C", "4c", 0.3079, 0.25, 0.1794], ["C", "8d", 0.2461, 0.11, 0.7673], ["C", "8d", 0.2461, 0.6845, 0.3806], ["O", "8d", 0.2425, 0.054, 0.8816], ["O", "8d", 0.2464, 0.1127, 0.5726], ["N", "8d", 0.2088, 0.6841, 0.5882], ["H", "4c", 0.2008, 0.25, 0.6291], ["H", "4c", 0.3341, 0.25, 0.3233]]}}, "notes_on_the_results": {"notes": ["DFT reaches this structure both by itself and after a learned potential has taken the relaxation's first steps. No distortion of lower symmetry was looked for, except any that an order of spins or orbitals brings, so the crystal may be unstable against one.", "No moments survive from a start with parallel spins.", "The band gap is direct, at Γ."]}, "run_times": {"relaxation_and_ground_state": ["The learned potential PET-MAD, first guess at the structure, which DFT may not use (64 atoms): 25 s on 4 vCPUs (AMD EPYC).", "r²SCAN+rVV10 single point, 3 runs (64 atoms): from 15 s (12 k-points, spin-polarised) to 18 s (50 k-points) on 16 vCPUs (AMD EPYC), summing to 50 s.", "r²SCAN+rVV10 relaxation, 2 runs (64 atoms, 12 k-points): 22 s (9 steps) and 24 s (8 steps) on 16 vCPUs (AMD EPYC).", "r²SCAN+rVV10 single point with band energies, 2 runs (64 atoms, 12 k-points): 10 s (bands at 4 k-points) and 23 s (bands at 36 k-points) on 16 vCPUs (AMD EPYC).", "Together these used 36 vCPU-minutes."]}}